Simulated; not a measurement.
{"formula": "SrCa12Zn6", "space_group": "Im-3", "property": "electric field gradients and quadrupole couplings", "method": {"name": "r²SCAN", "program": "dft", "known_error": "In our tests on 74 crystals, 83 quadrupole couplings of various elements lay typically 10% from the measured ones, and within 25% four times in five, though small ones can be far off."}, "notes": ["The gradients are for atoms at rest. Vzz is the tensor's principal value of largest size. A coupling is the size of eQVzz/h, for the isotope's tabulated quadrupole moment Q (Stone, IAEA, INDC(NDS)-0833, 2021)."], "caution": "Some of these results are doubtful; see the notes after them.", "values": {"sites": {"Sr": {"Vzz_1e21_V_per_m2": 0.0}, "Ca": {"Vzz_1e21_V_per_m2": -1.45, "asymmetry": 0.79, "isotope": "43Ca", "quadrupole_coupling_size_MHz": 1.43, "highest_NQR_line_MHz": 0.287}, "Zn": {"Vzz_1e21_V_per_m2": 1.12, "asymmetry": 0.6, "Vzz_axis": "along ⟨100⟩", "isotope": "67Zn", "quadrupole_coupling_size_MHz": 3.32, "highest_NQR_line_MHz": 0.937}}}, "structure": {"cell": {"a": 10.858}, "sites": [["Sr", "2a", 0, 0, 0], ["Ca", "24g", 0, 0.1912, 0.306], ["Zn", "12e", 0.1129, 0, 0.5]], "relaxed_in": "r²SCAN", "starting_structure": "a calculated one from the Alexandria database"}, "ground_state": {"method": "r²SCAN", "program": "dft", "energy_above_hull_meV_per_atom": 54, "magnetic_order": "none"}, "notes_on_the_results": {"notes": ["At Zn, a coarser mesh of k-points changes the gradient by 5%.", "At Ca, a coarser mesh of k-points may change the gradient by up to a quarter, or by 0.04 × 10²¹ V/m² where it is small."]}, "run_times": {"this_property": ["r²SCAN single point with electric field gradients, 2 runs (19 atoms): 13 s (7×7×7 k-mesh) and 16 s (6×6×6 k-mesh) on 16 vCPUs (Intel Xeon)."]}}